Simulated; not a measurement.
{"formula": "Ag3GeF9", "space_group": "C2/c", "property": "altermagnetism and spin splitting", "method": {"name": "r²SCAN", "program": "dft", "known_error": "Its classing of a given order agreed with a second analysis for all 137 antiferromagnets in our tests, so it is as sure as the calculated order and structure."}, "notes": ["The remaining notes are on the crystal's structure and ground state.", "r²SCAN can choose the wrong magnetic order, or give one to a crystal that really has none."], "caution": "The crystal's structure or ground state is in some doubt; see the notes after the results.", "values": {"is_altermagnet": false, "largest_spin_moment_within_a_sphere_μB": 0.31, "best_other_order_less_best_altermagnet_meV_per_magnetic_atom": -8.6}, "structure": {"cell": {"a": 12.953, "b": 6.05, "c": 9.912, "beta": 99.23}, "sites": [["Ag", "4e", 0, 0.449, 0.25], ["Ag", "8f", 0.1931, 0.1129, 0.8158], ["Ge", "4a", 0, 0, 0], ["F", "4c", 0.25, 0.25, 0], ["F", "8f", 0.0435, 0.2169, 0.8951], ["F", "8f", 0.0822, 0.1914, 0.4307], ["F", "8f", 0.1047, 0.0633, 0.1394], ["F", "8f", 0.1622, 0.5049, 0.2245]], "relaxed_in": "r²SCAN", "starting_structure": "a calculated one from the Alexandria database"}, "ground_state": {"method": "r²SCAN", "program": "dft", "energy_above_hull_meV_per_atom": 37, "magnetic_order": "antiferromagnetic"}, "notes_on_the_results": {"notes": ["In the calculated order, spins are opposed in all of the Ag1–Ag2 pairs at 3.63 Å and in all of the Ag2–Ag2 pairs at 3.69 Å. An element's sites are numbered as they come in the structure. The real crystal's pattern can be another.", "It isn't an altermagnet, since a translation takes one spin's atoms to the other's, which makes the two spins' bands the same at every k-point. Of the orders that were searched, the best altermagnet lies 8.6 meV per Ag higher. That compares the best order of each sort on the structure and k-points of the search's rougher runs, and so leaves out what each gains by relaxing.", "The remaining notes are on the crystal's structure and ground state.", "Against the structure on which the magnetic orders were first compared, the lowest one's relaxation strains the crystal by up to 1.1% and shifts atoms by up to 0.15 Å.", "Without a U, the gap in r²SCAN of a compound with moments on an open d shell can be several times too narrow."]}}